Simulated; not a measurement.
{"formula": "ZrS3", "space_group": "P2_1/m", "property": "the electronic and static permittivities, Born charges and optical vibrations at Γ", "method": {"name": "the dielectric response, starting from the crystal as relaxed in PBE", "program": "our DFT code", "run_in": "PBE", "as_run": ["Our DFT code calculated the response to a field and the vibrations at Γ by perturbation theory in PBE, for the relaxed crystal."], "by_quantity": ["birefringence: PBE, of the electrons alone, at long wavelengths; in size", "refractive index: PBE, of the electrons alone, at long wavelengths"], "in_general": "Perturbation theory gives the electronic permittivity and, except in most magnets, the Born charges. Where it can't take the ground state's functional, another stands in. Harmonic vibrations give the ions' part. Against measurements, r²SCAN's electronic permittivity was typically 5% off (HSE06's 2%), at worst 31% high or 66% low, and the top frequency 3%. Across 120 crystals, r²SCAN's static permittivity was typically 4% off below 20, and 21% above. Our DFT code gives the electrons' response and force constants. A repeat uses VASP. Our own scripts take slopes where runs give only forces or Berry phases, impose symmetry and sum rules, find the modes, and apply Gonze and Lee's formulas.", "caveats": ["In our tests r²SCAN's ε∞ was 7% above measurement in GaAs, but 29% in Cu₂O, whose band edge has d states."]}, "notes": ["Our DFT code calculated the response to a field and the vibrations at Γ by perturbation theory in PBE, for the relaxed crystal."], "caution": "Some of these results are doubtful; see the notes after them.", "structure": {"cell": {"a": 5.194, "b": 3.65, "c": 9.9, "beta": 95.23}, "sites": [["Zr", "2e", 0.2256, 0.25, 0.3596], ["S", "2e", 0.0023, 0.25, 0.8001], ["S", "2e", 0.6012, 0.25, 0.7996], ["S", "2e", 0.7414, 0.25, 0.4505]], "relaxed_in": "PBE", "starting_structure": "a calculated one from the Materials Project"}, "values": {"electronic_permittivity": 6.49, "static_permittivity": 9.6, "refractive_index": 2.548, "birefringence": 0.863, "lowest_optical_vibration_at_Γ_in_cm⁻¹": 67, "highest_vibration_at_Γ_without_the_longitudinal_shift_in_cm⁻¹": 519, "highest_vibration_at_Γ_with_the_longitudinal_shift_in_cm⁻¹": 520}, "notes_on_the_results": {"notes": ["Electronic permittivity ε∞, with the ions held: 8.31 along b, and from 4.08 to 7.09 in the plane of a and c, with a mean of 6.49. Well below the gap and above the vibrations, the mean gives a refractive index of 2.548, and the birefringence is 0.863. Light that passes straight through the layers has indices of 2.662 and 2.883, which differ by 0.221. In PBE, whose gaps are usually too narrow, the least direct gap is only 1.17 eV, so the index and the figures that follow from it may be too large. In our tests r²SCAN's ε∞ was 7% above measurement in GaAs, but 29% in Cu₂O, whose band edge has d states.", "Born charges in e, as means over directions: Zr +3.31 (principal values +1.47, +2.71 and +5.74), S1 −0.76 (principal values −1.62, −0.62 and −0.05), S2 −0.74 (principal values −1.63, −0.59 and −0.02), S3 −1.80 (principal values −2.49, −2.13 and −0.77).", "Static permittivity, with the ions free and the cell held: 15.6 along b, and from 4.34 to 8.88 in the plane of a and c, with a mean of 9.59. For a field straight across the layers it is 4.34. Of the 3.10 that the ions add to the mean, 2.39 comes from the vibration at 229 cm⁻¹ (kinetic energy 51% Zr and 49% S) and 0.35 from that at 284 cm⁻¹ (58% S and 42% Zr). The lowest vibration that adds 0.1 or more is at 221 cm⁻¹ (100% S), and adds 0.23. The polar vibrations' mean frequency, weighted by what each adds and taken over inverse squares, is 235 cm⁻¹.", "Optical vibrations at Γ, without the longitudinal shift, run from 67 to 519 cm⁻¹, and number 21. The lowest one's kinetic energy is 85% S and 15% Zr, and the highest one's 99% S. With the field that a long polar wave brings, the highest frequency in any direction is 520 cm⁻¹."], "on_the_method": {"caveats": ["In PBE, whose gaps are usually too narrow, the least direct gap is only 1.17 eV, so the index and the figures that follow from it may be too large."]}}, "run_times": {"this_calculation": ["Our DFT code, PBE DFPT Γ-point phonons, permittivity and Born charges with their ground state (8 atoms, 120 k-points, 384-point k-mesh for the field's response in a reduced basis): 73 s on 16 vCPUs (Intel Xeon)."]}}